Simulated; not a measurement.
{"formula": "NiIrCuGa", "space_group": "Pmmm", "property": "electric field gradients and quadrupole couplings", "method": {"name": "r²SCAN", "program": "our DFT code", "known_error": "These runs use's own PAW data, which differ from the ground state's."}, "notes": ["The gradients are for atoms at rest. Vzz is the tensor's principal value of largest size. A coupling is the size of eQVzz/h, for the isotope's tabulated quadrupole moment Q (Stone, IAEA, INDC(NDS)-0833, 2021).", "Spin–orbit coupling is left out, which can move the gradients at and beside Ir. In our tests it moved some heavy elements' by next to nothing, and Bi's in Bi₂Se₃ by over half."], "caution": "Some of these results are doubtful; see the notes after them.", "values": {"sites": {"Ni": {"Vzz_1e21_V_per_m2": -2.53, "asymmetry": 0.44, "isotope": "61Ni", "quadrupole_coupling_size_MHz": 9.91, "highest_NQR_line_MHz": 5.11}, "Ir": {"Vzz_1e21_V_per_m2": -17.4, "asymmetry": 0.46, "Vzz_axis": "along c", "isotope": "191Ir", "quadrupole_coupling_size_MHz": 344, "highest_NQR_line_MHz": 178}, "Cu": {"Vzz_1e21_V_per_m2": -2.42, "asymmetry": 0.71, "isotope": "63Cu", "quadrupole_coupling_size_MHz": 12.9, "highest_NQR_line_MHz": 6.95}, "Ga": {"Vzz_1e21_V_per_m2": 4.92, "asymmetry": 0.08, "isotope": "69Ga", "quadrupole_coupling_size_MHz": 20.4, "highest_NQR_line_MHz": 10.2}}}, "structure": {"cell": {"a": 3.493, "b": 3.756, "c": 3.804}, "sites": [["Ni", "1a", 0, 0, 0], ["Ir", "1g", 0, 0.5, 0.5], ["Cu", "1f", 0.5, 0.5, 0], ["Ga", "1d", 0.5, 0, 0.5]], "relaxed_in": "r²SCAN", "starting_structure": "a calculated one from the Alexandria database"}, "ground_state": {"method": "r²SCAN", "program": "our DFT code", "energy_above_hull_meV_per_atom": 48, "magnetic_order": "none"}, "notes_on_the_results": {"notes": ["By Löwdin's projections in our DFT code, Ir's d orbitals hold 8.20 electrons, and dxy + dx²−y² − (dxz + dyz)/2 − dz² is −0.08, with z along the axis of Vzz. These counts move charge from anions to cations, so they compare only between sites with like neighbours, and to about 0.03 electron. A positive imbalance makes Vzz more positive, but uneven p orbitals, which aren't counted, often outweigh it.", "The gradient at Ir is less sure than the known error says.", "The gradient at Ni is less sure than the known error says. In our repeats of gradients over 0.3 × 10²¹ V/m² that passed our other checks, our DFT code's and VASP's sizes differed by over a quarter at 17 of 48 sites of Ni, against 4% of the sites of most other elements.", "At Ni, Cu and Ga, a coarser mesh of k-points may change the gradient by up to a quarter, or by 0.04 × 10²¹ V/m² where it is small."]}, "run_times": {"this_property": ["Our DFT code, r²SCAN single point with electric field gradients (4 atoms, 19,404 k-points): 3.0 min on 4 vCPUs (Intel Xeon).", "Our DFT code, r²SCAN single point with electric field gradients on a coarser k-mesh as a check (4 atoms, 7,650 k-points): 63 s on 4 vCPUs (Intel Xeon).", "Our DFT code, r²SCAN single point (4 atoms, 4,200 k-points): 71 s on 4 vCPUs (Intel Xeon).", "Together these used 21 vCPU-minutes."]}}